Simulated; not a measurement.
{"formula": "LaB2O4F", "space_group": "Pbca", "property": "effective masses", "method": {"name": "r²SCAN without spin–orbit coupling or phonons, as the bare bands' conductivity masses, averaged over each edge's carriers at 300 K", "program": "The DFT code and BoltzTraP2 26.3.1"}, "notes": ["A carrier's mass is the harmonic mean over directions.", "The distance to the next band is the least at one k-point, among the states within 0.1 eV of the edge.", "A density-of-states mass gives the effective density of states at 300 K, and can lie under the conductivity mass where a band isn't parabolic.", "Values are capped at 50 mₑ. A heavier mass is only rough, and the interpolation's noise can make it far too light.", "Coordinates of k are in the reciprocal axes of the conventional cell.", "The remaining notes are on the crystal's structure and ground state.", "The gap in r²SCAN is typically 20 to 30% too narrow, by our tests."], "caution": "Some of these results are doubtful; see the notes after them.", "values": {"electron_mass_mₑ": 46, "electron_masses_by_direction_mₑ": {"along b": 28, "along c": 49, "along a": "over 50"}, "electron_density_of_states_mass_mₑ": 28, "effective_density_of_conduction_states_at_300_K_per_cm3": 3.8e+21, "conduction_bottom_at": "zone-boundary point k = (0.5, 0, 0)", "distance_to_the_next_conduction_band_eV": 0.0, "hole_mass_mₑ": 4.1, "hole_masses_by_direction_mₑ": {"along b": 2.7, "along c": 3.2, "along a": 17}, "hole_density_of_states_mass_mₑ": 5.1, "effective_density_of_valence_states_at_300_K_per_cm3": 2.9e+20, "valence_top_at": "Γ", "distance_to_the_next_valence_band_eV": 0.0}, "structure": {"cell": {"a": 7.324, "b": 8.245, "c": 12.676}, "sites": [["La", "8c", 0.2479, 0.1134, 0.0234], ["B", "8c", 0.1543, 0.66, 0.3274], ["B", "8c", 0.2392, 0.5899, 0.7286], ["O", "8c", 0.0732, 0.6032, 0.4139], ["O", "8c", 0.1907, 0.6729, 0.8202], ["O", "8c", 0.2063, 0.5702, 0.2407], ["O", "8c", 0.2281, 0.6435, 0.6305], ["F", "8c", 0.0689, 0.1342, 0.4505]], "relaxed_in": "r²SCAN", "starting_structure": "a calculated one from the Materials Project"}, "ground_state": {"method": "r²SCAN", "program": "dft", "energy_above_hull_meV_per_atom": 17, "magnetic_order": "none"}, "notes_on_the_results": {"notes": ["Electrons, whose edge lies at the zone-boundary point k = (0.5, 0, 0): 27.6 mₑ along b, 49.4 along c and 120 along a, with a harmonic mean of 46.3. Their density-of-states mass, with all bands and valleys, is 28.5 mₑ. Two bands meet at the edge.", "HSE06 puts the conduction bottom at Γ, so the electrons' masses may differ from these."], "on_the_method": {"known_error": "We have no test on bands as narrow as its electrons' and holes', whose masses depend strongly on the functional, and whose real carriers often hop as small polarons."}}, "run_times": {"this_property": ["r²SCAN single point with band energies, 9 runs (64 atoms, 18 k-points): from 10 s (bands at 1 k-point) to 2.0 min (bands at 160 k-points) on 16 vCPUs (AMD EPYC), summing to 11 min.", "BoltzTraP2, band interpolation and Boltzmann transport (64 atoms, 72 bands, 272 irreducible k-points): 29 s on 4 vCPUs (AMD EPYC).", "Together these used 3.0 vCPU-hours."]}}